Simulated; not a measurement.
{"formula": "NiPd6Au2", "space_group": "C2/m", "property": "Mössbauer parameters", "of": {"nucleus": "197Au"}, "method": {"name": "r²SCAN", "program": "dft", "known_error": "Those of linear gold(I) were 11 to 38% too small, and those of square-planar gold(III) up to 1.9 mm/s off, most of all where the measured one is near zero. These runs use the DFT code's usual PAW data, as the ground state did."}, "notes": ["The hyperfine field rests on the calculated magnetic order, leaves out its orbital and dipolar parts, which can be as large, and isn't given as a value. It has hardly been tested at this nucleus, and may be several times off.", "Spin–orbit coupling is left out, which can move the gradients at and beside Au. In our tests it moved some heavy elements' by next to nothing, and Bi's in Bi₂Se₃ by over half.", "The gradients are those of the magnetic state, whose order, uneven filling of the orbitals or slight distortion can give a site a gradient or an asymmetry that the structure's symmetry forbids.", "The remaining notes are on the crystal's structure and ground state.", "r²SCAN can give a metal moments that are too large, or that the real one lacks, and can choose the wrong order."], "structure": {"cell": {"a": 8.841, "b": 3.942, "c": 8.317, "beta": 109.47}, "sites": [["Ni", "2a", 0, 0, 0], ["Pd", "4i", 0.0061, 0, 0.6815], ["Pd", "4i", 0.3261, 0, 0.1067], ["Pd", "4i", 0.3456, 0, 0.7918], ["Au", "4i", 0.3324, 0, 0.4419]], "relaxed_in": "r²SCAN", "starting_structure": "a calculated one from the Alexandria database"}, "values": {"sites": {"Au": {"isomer_shift_mm_per_s": null, "quadrupole_splitting_mm_per_s": 0.17, "Vzz_1e21_V_per_m2": 1.51, "asymmetry": 0.57, "Vzz_axis": "along b", "contact_hyperfine_field_T": null}}}, "ground_state": {"method": "r²SCAN", "program": "dft", "energy_above_hull_meV_per_atom": 21, "magnetic_order": "ferromagnetic"}, "notes_on_the_results": {"notes": ["The parameters are for atoms at rest. Velocities are for the γ ray of 77.3 keV. The splitting has the sign of eQVzz, for the ground level's tabulated quadrupole moment Q of +547 mb (Stone, IAEA, INDC(NDS)-0833, 2021).", "At Au the isomer shift comes out as +0.71 mm/s.", "At Au the calculation gives a contact hyperfine field of −17.2 T, counted as positive along the crystal's net spin moment.", "By Löwdin's projections in the DFT code, Au's d orbitals hold 9.73 electrons, and dxy + dx²−y² − (dxz + dyz)/2 − dz² is −0.01, with z along the axis of Vzz. These counts move charge from anions to cations, so they compare only between sites with like neighbours, and to about 0.03 electron. A positive imbalance makes Vzz more positive, but uneven p orbitals, which aren't counted, often outweigh it.", "The isomer shift is against a source in Pt, from the density at the nucleus by a straight line that is fitted to the measured shifts of 12 sites. It misses those by nearly a fifth of their range, so the shift isn't given as a value."]}, "run_times": {"this_property": ["r²SCAN single point with electric field gradients (9 atoms, 3,267 k-points, spin-polarised): 5.3 min on 16 vCPUs (Intel Xeon).", "r²SCAN single point with electric field gradients on a coarser k-mesh as a check (9 atoms, 1,512 k-points, spin-polarised): 78 s on 16 vCPUs (Intel Xeon).", "r²SCAN single point (9 atoms, 960 k-points, spin-polarised): 2.1 min on 16 vCPUs (AMD EPYC).", "Together these used 2.3 vCPU-hours."]}}